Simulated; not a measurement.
{"material": "amorphous Zr₅₀Ti₃₁Al₁₉", "nominal_atomic_percent": {"Al": 19.0, "Ti": 31.0, "Zr": 50.0}, "how_its_cells_were_made": "The learned potential PET-MAD-S 1.6 cooled 6 melts of about 100 atoms (starting temperature 2000 to 2500 K) at 22 to 27 K/ps, with its pressure corrected to DFT's, to 45% of their starting temperature, and then to 300 K in a few ps. VASP, in r²SCAN at one k-point, without spin, then relaxed each glass's atoms and volume at 0 K. So fast a quench leaves more disorder than a real glass has, and the composition may really crystallise or unmix.", "cell": "Number 5 of 6. One cell's values scatter about the glass's.", "atoms_in_the_cell": {"Al": 18, "Ti": 30, "Zr": 48}, "structure": {"method": "A learned potential's quench, relaxed in r²SCAN by VASP.", "cubic_cell_side_angstrom": 12.441, "positions_angstrom": {"Al": [[1.9, 5.55, 11.11], [0.83, 1.33, 4.54], [8.95, 2.49, 5.61], [0.84, 5.93, 4.04], [5.1, 4.91, 2.69], [3.41, 8.38, 7.63], [9.57, 1.63, 11.41], [2.11, 5.28, 8.48], [1.17, 1.55, 0.18], [5.89, 3.83, 0.32], [8.9, 9.41, 8.37], [4.99, 5.37, 7.87], [3.2, 9.85, 2.34], [3.33, 3.44, 7.12], [1.2, 12.24, 10.06], [5.06, 9.69, 9.38], [5.13, 11.92, 1.19], [9.44, 3.95, 9.92]], "Ti": [[11.59, 0.01, 11.77], [4.37, 6.17, 0.05], [1.18, 8.61, 5.18], [6.67, 9.8, 5.3], [3.84, 12.28, 9.59], [5.79, 8.53, 2.83], [2.77, 0.89, 2.39], [10.71, 8.38, 9.96], [8.47, 7.42, 3.12], [11.89, 5.33, 9.52], [4.05, 7.12, 9.94], [11.44, 1.11, 6.73], [9.66, 11.86, 1.14], [2.36, 8.13, 12.44], [10.54, 3.85, 7.35], [3.97, 8.93, 4.9], [11.89, 10.99, 5.21], [0.97, 5.83, 1.38], [2.51, 9.81, 10.04], [12.23, 7.23, 11.91], [4.33, 4.12, 10.29], [8.65, 3.87, 0.28], [0.54, 3.12, 2.32], [0.05, 9.94, 11.54], [2.11, 11.26, 4.45], [7.35, 1.22, 0.59], [9.06, 5.49, 5.41], [10.57, 0.79, 4.14], [11.26, 8.94, 6.93], [0.73, 3.35, 6.64]], "Zr": [[6.96, 2.35, 10.5], [6.66, 5.62, 10.44], [1.39, 10.43, 7.34], [2.72, 3.78, 4.1], [8.7, 8.29, 5.78], [7.36, 8.55, 10.65], [10.4, 2.07, 1.68], [6.3, 7.91, 7.65], [5.35, 1.82, 8.19], [2.93, 3.74, 0.89], [11.86, 3.86, 12.03], [5.06, 11.44, 3.88], [4.41, 11.11, 6.89], [8.97, 1.28, 8.48], [11.8, 2.02, 9.36], [6.28, 11.74, 11.09], [11.27, 11.27, 8.71], [9.38, 10.27, 3.51], [7.85, 0.53, 3.17], [5.71, 3.54, 5.38], [0.04, 11.92, 2.17], [10.18, 8.95, 0.74], [11.04, 7.61, 4.11], [3.09, 6.2, 5.87], [6.77, 0.69, 5.88], [1.82, 0.86, 7.47], [6.17, 6.52, 4.9], [9.49, 6.4, 11.57], [5.26, 2.06, 2.68], [3.21, 7.01, 2.77], [9.32, 6.49, 8.3], [4.25, 1.54, 11.9], [9.28, 11.51, 6.23], [10.49, 5.49, 1.91], [12.1, 6.16, 6.68], [7.51, 4.07, 7.64], [7.98, 3.84, 3.16], [2.38, 11.37, 0.06], [9.18, 11.13, 10.81], [0.92, 7.83, 9.04], [7.09, 6.46, 1.06], [4.77, 9.2, 12.26], [2.05, 2.62, 9.97], [0.5, 8.79, 2.07], [11.27, 3.87, 4.47], [3.75, 1.23, 5.28], [7.01, 11.44, 8.31], [7.46, 10.07, 1.1]]}}, "density": {"method": "The volume that VASP's r²SCAN gave after the learned potential's quench.", "known_error": "Against 31 measured amorphous metals it was 3% high on average, and its root-mean-square error in a change was 9%.", "g_per_cm3": 5.43}, "resistivity": {"method": "Calculated by the Kubo–Greenwood formula, in r²SCAN without spin, by our plane-wave PAW DFT code, at 500 eV on a shifted 3×3×3 mesh. The formula's delta function is broadened to a half-width of 0.1 eV at 1/e of its height. The conductivity is averaged over the axes. The structure is VASP's relaxed one, with no thermal motion, so the temperature enters only by the Fermi function. Spin–orbit coupling, localisation beyond the cell, and a real sample's impurities, voids and surfaces are left out.", "known_error": "It narrowly missed our bar on 93 measured amorphous metals with under 40% of Mn, Fe and Co. It was about 10% low on average, and the root-mean-square error of the logarithm was 26% (32% among films), against 53% for one constant. By a split made afterwards, the 71 that are based on transition metals give 21% against 28%, with 83% of clearly different pairs in the right order, where our bar is 85%. All ten that measure over 300 µΩ cm came out at 0.4 to 0.7 of that. Only one of the 93 held nitrogen, and none was a boride or phosphide of an early transition metal.", "at_300_k_microohm_cm": 171.0, "at_other_broadenings_microohm_cm": {"0.05 eV": 166.0, "0.2 eV": 169.0, "0.4 eV": 160.0}, "notes_on_the_results": {"cautions": ["Among the checked alloys that were calculated at 100 to 200 µΩ cm, one constant did as well as this method (22%), so a small difference from another such alloy may not be real."]}}, "density_of_states": {"method": "Our sums over the same levels, in r²SCAN without spin, by our plane-wave PAW DFT code, each broadened by exp(−x²/s²) with s = 0.15 eV, and counting both spins.", "known_error": "It wasn't checked against measurements. A measured Sommerfeld coefficient is larger than the bare one, by the electrons' coupling to vibrations and spins.", "at_the_fermi_level_per_ev_and_atom": 1.1}, "run_times": ["r²SCAN ground state and Kubo–Greenwood sums in our DFT code (96 atoms): 236 s on 16 vCPUs (AMD EPYC)."]}